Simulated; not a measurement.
{"formula": "Ba5Nb2O10", "space_group": "Cmc2_1", "property": "spin–orbit splittings at the band edges", "method": {"name": "r²SCAN with spin–orbit coupling", "program": "dft", "known_error": "In our tests on 11 semiconductors with no atom heavier than tellurium, r²SCAN's split-off energies were typically 5% under the measured ones (in Carrier and Wei, arXiv:cond-mat/0403409), while its gaps are usually too narrow, and its spin splittings have had only one test against measurement (Sakano et al., arXiv:1205.3005)."}, "notes": ["The bands, and so the gap, were made self-consistent with spin–orbit coupling, with no atom moved.", "Coordinates of k are in the reciprocal axes of the conventional cell.", "The remaining notes are on the crystal's structure and ground state.", "In a wide-gap oxide of Ti, V, Nb, Ta, Mo or W, the gap in r²SCAN is typically 0 to 15% below the measured edge of absorption, by our tests."], "values": {"r²SCAN_gap_without_the_coupling_eV": 3.2, "r²SCAN_gap_with_the_coupling_eV": 3.19, "valence_top_at": "near k = (0.17, 0.83, 0)", "conduction_bottom_at": "Γ", "valence_spin_splitting_meV": 7, "conduction_spin_splitting_meV": 0, "conduction_spin_splitting_coefficient_α_eV_Å": "under 0.05"}, "structure": {"cell": {"a": 6.045, "b": 10.602, "c": 18.196}, "sites": [["Ba", "4a", 0, -0.0048, 0], ["Ba", "4a", 0, 0.0039, 0.2698], ["Ba", "4a", 0, 0.3111, 0.6572], ["Ba", "4a", 0, 0.3244, 0.8837], ["Ba", "4a", 0, 0.3476, 0.1123], ["Nb", "4a", 0, 0.3408, 0.4664], ["Nb", "4a", 0, 0.3357, 0.3053], ["O", "4a", 0, 0.071, 0.6358], ["O", "4a", 0, 0.1931, 0.397], ["O", "4a", 0, 0.477, 0.2432], ["O", "4a", 0, 0.5127, 0.503], ["O", "8b", 0.2218, 0.4071, 0.3807], ["O", "8b", 0.2289, 0.2373, 0.2602], ["O", "8b", 0.2398, 0.2848, 0.5247]], "relaxed_in": "r²SCAN", "starting_structure": "a calculated one from the Materials Project"}, "ground_state": {"method": "r²SCAN", "program": "dft", "energy_above_hull_meV_per_atom": 17, "magnetic_order": "none"}, "notes_on_the_results": {"notes": ["Without the coupling, neither edge is a threefold level that lies clear of the other bands, so no split-off energy is given.", "Spins at the valence edge: the band's two branches lie 6.6 meV apart. The edge lies 0.199 Å⁻¹ from the zone-boundary point k = (0, 1, 0), where time reversal makes them meet, and 9.2 meV higher than the band there. That is more than the splitting, so the edge has been moved by something else, and no linear coefficient describes it.", "Spins at the conduction edge: the band's two branches lie within 1 meV of each other. Near Γ they have no splitting that is linear in k, or one with a coefficient under 0.05 eV Å. The fit gives about 0.036, which is too small to be resolved here."]}, "run_times": {"this_property": ["r²SCAN+SOC single point with band energies (34 atoms, 24 k-points, with a search for the band edges over many further k-points): 3.9 min on 16 vCPUs (AMD EPYC)."]}}